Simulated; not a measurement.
{"formula": "RbCrUO6(NO3)", "space_group": "P2_1/c", "property": "relaxed structure and formation energy", "method": {"name": "r²SCAN", "program": "dft", "known_error": "On compounds of Pa to Cm in our tests, with or without rVV10, it missed over 50 measured formation enthalpies by 0.07 to 0.08 eV per atom and 147 volumes by 2.2% on average. Its competing phases and elements may have used any of our builds. Put on one zero, their energies agreed within 0.13 meV per atom in nine of ten, but about one magnetic run in fifty ended in another state."}, "notes": ["The values with spin–orbit coupling rest on a further run, with no atom moved. All the others leave it out. With Pa to Cm we haven't tested the coupling's effect on the formation energy against measurement, and it can differ much between functionals and between programs.", "The hull is built from a list of measured and predicted phases of these elements, in the same method. Most of those were relaxed by a learned potential and then loosely by DFT, which in a few left the potential's cell as it was.", "In our tests the cohesive energies of 22 transition metals missed by 0.4 eV per atom on average, and a compound carries its elements' errors in proportion.", "In our tests the cohesive energies of Th to Cm missed by up to 1 eV per atom.", "A label such as O1 counts that element's sites, in the structure's order.", "Our list of phases has no other structure of this formula, so none was compared.", "Uranium has no stable isotope, so this crystal is radioactive.", "Where empty 5f levels set the gap, that in r²SCAN can be far narrower than a hybrid functional's, and we haven't tested it against measurement.", "With spin–orbit coupling a gap in r²SCAN is usually too narrow, so it needn't be nearer the real one than the gap without."], "caution": "Some of these results are doubtful; see the notes after them.", "values": {"formation_energy_eV_per_atom": -1.967, "energy_above_hull_meV_per_atom": 0, "cohesive_energy_eV_per_atom": 5.05, "band_gap_eV": 2.48, "gap_is_direct": false, "least_direct_gap_eV": 2.53, "density_g_per_cm3": 3.98, "volume_Å3_per_atom": 17.11, "magnetic_order": "none", "formation_energy_with_spin_orbit_eV_per_atom": -1.975, "band_gap_with_spin_orbit_eV": 2.24, "least_direct_gap_with_spin_orbit_eV": 2.24, "dimensions_of_bonding": 3, "is_polar": false, "nearest_neighbours_Å": {"N–O": 1.21, "Cr–O": 1.58, "U–O": 1.78, "Rb–O": 2.87}, "neighbours": {"Rb": "9 O at 2.87 to 3.41 Å [2 more O at 3.82 Å]", "Cr": "4 O (1 at 1.58, 1 at 1.65 and 2 at 1.66 Å) [CrO₄ tetrahedron]", "U": "7 O (2 at 1.78 to 1.79 and 5 at 2.29 to 2.53 Å, the nearest two 178° apart)", "N": "3 O (1 at 1.21, 1 at 1.27 and 1 at 1.28 Å)", "O1": "1 N at 1.21 Å and 1 Rb at 2.97 Å", "O2": "1 U at 1.79 Å and 2 Rb at 2.88 and 3.18 Å", "O3 and O4": "1 N at 1.27 to 1.28 Å, 1 U at 2.51 to 2.53 Å and 1 Rb at 3.01 to 3.30 Å", "O5": "1 Cr at 1.58 Å and 1 Rb at 2.87 Å", "O6 and O8": "1 Cr at 1.66 Å, 1 U at 2.30 to 2.31 Å and 1 Rb at 3.06 to 3.41 Å", "O7": "1 Cr at 1.65 Å and 1 U at 2.29 Å", "O9": "1 U at 1.78 Å and 1 Rb at 2.96 Å"}, "shortest_distances_of_other_pairs_Å": {"Cr–U": 3.78}, "lowest_mixture_of_other_formulas": [{"formula": "RbUO2(NO3)3", "space_group": "R-3c", "share_of_atoms": 0.41, "formation_energy_eV_per_atom": -1.287, "structure_is_from": "the Materials Project"}, {"formula": "Rb2Cr2UO10", "space_group": "P-1", "share_of_atoms": 0.385, "formation_energy_eV_per_atom": -2.375, "structure_is_from": "the Materials Project"}, {"formula": "CrUO6", "space_group": "C2", "share_of_atoms": 0.205, "formation_energy_eV_per_atom": -2.488, "structure_is_from": "our own calculations"}], "energy_above_that_mixture_meV_per_atom": -15}, "structure": {"cell": {"a": 10.018, "b": 7.366, "c": 14.31, "beta": 122.61}, "sites": [["Rb", "4e", 0.1747, 0.0657, 0.1812], ["Cr", "4e", 0.3652, 0.5719, 0.3173], ["U", "4e", 0.326, 0.7031, 0.047], ["N", "4e", 0.1354, 0.1275, 0.4404], ["O", "4e", 0.053, 0.2412, 0.8948], ["O", "4e", 0.1443, 0.6729, 0.4857], ["O", "4e", 0.1799, 0.0209, 0.3921], ["O", "4e", 0.1844, 0.0856, 0.5405], ["O", "4e", 0.2325, 0.0783, 0.7776], ["O", "4e", 0.33, 0.6954, 0.2089], ["O", "4e", 0.3634, 0.7059, 0.4093], ["O", "4e", 0.459, 0.5284, 0.6265], ["O", "4e", 0.4934, 0.0787, 0.3871]], "relaxed_in": "r²SCAN", "before_relaxation": {"source": "a calculated one from the Materials Project", "space_group": "P2_1/c", "cell": {"a": 10.227, "b": 7.501, "c": 14.45, "beta": 121.61}, "sites": [["Rb", "4e", 0.1721, 0.0698, 0.1843], ["Cr", "4e", 0.3696, 0.5746, 0.3211], ["U", "4e", 0.3289, 0.7014, 0.0496], ["N", "4e", 0.1475, 0.1322, 0.4484], ["O", "4e", 0.0699, 0.2346, 0.904], ["O", "4e", 0.1466, 0.6817, 0.4905], ["O", "4e", 0.1868, 0.0223, 0.3984], ["O", "4e", 0.1958, 0.0913, 0.548], ["O", "4e", 0.2351, 0.0705, 0.782], ["O", "4e", 0.3362, 0.6944, 0.2114], ["O", "4e", 0.3668, 0.708, 0.4136], ["O", "4e", 0.4606, 0.5331, 0.6252], ["O", "4e", 0.4915, 0.0801, 0.3876]]}}, "notes_on_the_results": {"notes": ["DFT reaches this structure both by itself and after a learned potential has taken the relaxation's first steps. No distortion of lower symmetry was looked for, except any that an order of spins or orbitals brings, so the crystal may be unstable against one.", "Through its 4 O, Cr shares corners with 3 U. Through its 7 O, U shares an edge with 1 N, and corners with 3 Cr. Through its 3 O, N shares an edge with 1 U. That count leaves out Rb.", "The formation energy is relative to bcc Rb, antiferromagnetic bcc Cr, α-U, N₂ molecules and O₂ molecules.", "The relaxed crystal is itself among the listed phases, one from the Materials Project, and the Materials Project or the COD lists a sample in its space group.", "No moments survive from a start with parallel spins.", "The band gap is indirect, from Γ to a point near k = (0, 0.39, 0). The least direct gap lies at a point near k = (0, 0.21, 0). Here k is in the reciprocal axes of the conventional cell.", "Its band edges weren't searched for again with spin–orbit coupling, so its gap with that may be too wide."]}, "run_times": {"relaxation_and_ground_state": ["The learned potential PET-OMat, first guess at the structure, which DFT may not use (52 atoms): 20 s on 4 vCPUs (AMD EPYC).", "r²SCAN single point, 3 runs (52 atoms): from 23 s (12 k-points, spin-polarised) to 31 s (48 k-points) on 16 vCPUs (AMD EPYC), summing to 78 s.", "r²SCAN single point (52 atoms, 8 k-points): 26 s on 4 vCPUs (AMD EPYC).", "r²SCAN relaxation, 2 runs (52 atoms): 2.1 min (8 k-points, 7 steps) and 4.3 min (12 k-points, 12 steps) on 16 vCPUs (AMD EPYC).", "r²SCAN single point with band energies, 3 runs (52 atoms, 12 k-points): from 29 s (bands at 31 k-points) to 38 s (bands at 49 k-points) on 16 vCPUs (AMD EPYC), summing to 98 s.", "r²SCAN+SOC single point with band energies (52 atoms, 8 k-points, bands at 16 k-points): 61 s on 16 vCPUs (AMD EPYC).", "Together these used 2.8 vCPU-hours."]}}